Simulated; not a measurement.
{"formula": "La3Mg4Sn4", "space_group": "Immm", "property": "magnetic ground state among collinear orders", "method": {"name": "r²SCAN", "program": "dft", "known_error": "On metals with no moment on V to Ni or in an f shell in our tests, it told rightly whether a magnet has a net moment or is an antiferromagnet in 4 of 7, gave moments to 7 of 18 that have no magnetic order, and made weak magnets' moments several times too large. Its competing phases and elements may have used any of our builds. Put on one zero, their energies agreed within 0.13 meV per atom in nine of ten, but about one magnetic run in fifty ended in another state."}, "notes": ["The moments are spins alone, and a site's is that within a sphere whose radius is about 0.4 of its atom's shortest bond.", "A label such as La2 counts that element's sites, in the structure's order.", "The values with spin–orbit coupling rest on a further run, with no atom moved and the spins started along c. All the others leave it out.", "The polarisation is averaged over about 0.1 eV."], "caution": "Some of these results are doubtful; see the notes after them.", "structure": {"cell": {"a": 4.603, "b": 8.508, "c": 15.575}, "sites": [["La", "2a", 0, 0, 0], ["La", "4j", 0.5, 0, 0.3899], ["Mg", "8l", 0, 0.31, 0.3243], ["Sn", "4h", 0, 0.2183, 0.5], ["Sn", "4i", 0, 0, 0.2278]], "relaxed_in": "r²SCAN", "starting_structure": "a calculated one from the Alexandria database"}, "values": {"magnetic_order": "ferromagnetic", "kind_of_order_is_decided_in_this_method": true, "net_moment_μB_per_formula_unit": 0.7, "magnetisation_T": 0.027, "site_moments_μB": {"La2": 0.09}, "spin_polarisation_at_fermi_level_percent": 29, "with_spin_orbit": {"net_spin_moment_μB_per_formula_unit": 0.87}, "without_it_on_the_same_k_points": {"net_spin_moment_μB_per_formula_unit": 0.86}, "list_of_orders": [{"order": "parallel spins", "energy_meV_per_magnetic_atom": 0}, {"order": "no moments", "energy_meV_per_magnetic_atom": 12.7}]}, "ground_state": {"method": "r²SCAN", "program": "dft", "energy_above_hull_meV_per_atom": 37}, "notes_on_the_results": {"notes": ["By their coarse meshes of k-points, the list's energies can be several meV off.", "DFT often gives a metal weak moments that the real one lacks, so this one's may not be real.", "This is the lowest state found from seven collinear starts. The list's distances and energies, per magnetic atom, are from rougher runs with fewer k-points, on the structure relaxed from parallel spins. With the two compared states relaxed and with the full k-points, the best other state lies 7.6 meV per magnetic atom higher. Most of the moment lies outside the spheres of the atoms that count as magnetic, so these energies aren't couplings between those atoms' spins. The atoms that count as magnetic here are 2/3 of the La."]}}